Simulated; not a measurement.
{"series": "The inversion domain boundary of the type IDB* on (1 0 -1 0) in wurtzite AlN, by normal strain", "what_changes": "the normal strain", "about": "These values are gathered from the members' own records, and the series may have further members that aren't given here. A pair of members is compared in the methods that have both. The methods disagree on it if two put it in opposite orders, each by more than any stated margin, and it's otherwise too close to tell if one is within that margin. Signs are counted likewise. A percentage is null where the mean size is within the margin. Agreement between methods doesn't show that they're right.", "quantities": [{"quantity": "the fault's energy, in mJ/m²", "methods_and_checks": [{"for": ["−3% of normal strain", "+3% of normal strain"], "about": "r²SCAN relaxed a member in the DFT code, with plane waves and PAW, and any other functional is a single point on that structure, scaled to its own volume but for HSE06 and TASK. The strain lies along the normal, with the plane's lattice held, and the crystal free to shear. Every functional's energy is at r²SCAN's constant normal stress, and counts the work done against that, which is most of the strain's effect, so their agreement on it says little. Boundaries of this sort haven't been checked against measurements. The effect of strain or of carriers hasn't been checked against measurements."}, {"for": ["none"], "about": "r²SCAN relaxed a member in the DFT code, with plane waves and PAW, and any other functional is a single point on that structure, scaled to its own volume but for HSE06 and TASK. Boundaries of this sort haven't been checked against measurements."}], "members": [{"member": "−3% of normal strain", "r2SCAN": 277.0, "HSE06": 275.0, "PBEsol": 288.0, "LDA": 301.0}, {"member": "none", "r2SCAN": 245.0, "HSE06": 242.0, "PBEsol": 252.0, "LDA": 265.0}, {"member": "+3% of normal strain", "r2SCAN": 206.0, "HSE06": 203.0, "PBEsol": 209.0, "LDA": 223.0}], "agreement": {"margin": 2.0, "all methods": {"on_each_member's_sign": {"agree": 3, "disagree": 0}, "on_each_pair's_order": {"agree": 3, "disagree": 0}}, "HSE06 against r2SCAN": {"on_each_member's_sign": {"agree": 3, "disagree": 0}, "on_each_pair's_order": {"agree": 3, "disagree": 0}, "mean_difference": -2.67, "mean_absolute_difference_as_percent_of_the_mean_size": 1.1, "mean_absolute_difference_in_changes_between_members_as_percent_of_their_mean_size": 1.4}, "PBEsol against r2SCAN": {"on_each_member's_sign": {"agree": 3, "disagree": 0}, "on_each_pair's_order": {"agree": 3, "disagree": 0}, "mean_difference": 7.0, "mean_absolute_difference_as_percent_of_the_mean_size": 2.9, "mean_absolute_difference_in_changes_between_members_as_percent_of_their_mean_size": 11.3}, "LDA against r2SCAN": {"on_each_member's_sign": {"agree": 3, "disagree": 0}, "on_each_pair's_order": {"agree": 3, "disagree": 0}, "mean_difference": 20.3, "mean_absolute_difference_as_percent_of_the_mean_size": 8.4, "mean_absolute_difference_in_changes_between_members_as_percent_of_their_mean_size": 9.9}}}, {"quantity": "the narrowing of the gap in the repeated cell, in eV", "methods_and_checks": [{"for": ["−3% of normal strain", "+3% of normal strain"], "about": "Repeating the fault confines an edge that it doesn't bind, which lessens a narrowing or makes it negative. A lone fault has no such part. r²SCAN relaxed a member in the DFT code, with plane waves and PAW, and any other functional is a single point on that structure, scaled to its own volume but for HSE06 and TASK. Against 12 measured falls of an exciton's energy at stacking faults, HSE06's narrowing had a median error of 23% (0.03 eV). It was within 15% for six of seven faults in 4H-SiC and 78% too large for the (4,1) fault, and 31 to 52% too small in GaN, ZnO and GaAs. Other boundaries' levels weren't checked. Cells half as long again moved five narrowings by 0.02 eV (14%) on average, and more than doubled 3C-SiC's, which is polar. The effect of strain or of carriers hasn't been checked against measurements."}, {"for": ["none"], "about": "Repeating the fault confines an edge that it doesn't bind, which lessens a narrowing or makes it negative. A lone fault has no such part. r²SCAN relaxed a member in the DFT code, with plane waves and PAW, and any other functional is a single point on that structure, scaled to its own volume but for HSE06 and TASK. Against 12 measured falls of an exciton's energy at stacking faults, HSE06's narrowing had a median error of 23% (0.03 eV). It was within 15% for six of seven faults in 4H-SiC and 78% too large for the (4,1) fault, and 31 to 52% too small in GaN, ZnO and GaAs. Other boundaries' levels weren't checked. Cells half as long again moved five narrowings by 0.02 eV (14%) on average, and more than doubled 3C-SiC's, which is polar."}], "members": [{"member": "−3% of normal strain", "HSE06": 0.111, "r2SCAN": 0.1, "TASK": 0.101}, {"member": "none", "HSE06": 0.085, "r2SCAN": 0.088, "TASK": 0.085}, {"member": "+3% of normal strain", "HSE06": 0.061, "r2SCAN": 0.065, "TASK": 0.061}], "agreement": {"margin": 0.01, "all methods": {"on_each_member's_sign": {"agree": 3, "disagree": 0}, "on_each_pair's_order": {"agree": 3, "disagree": 0}}, "r2SCAN against HSE06": {"on_each_member's_sign": {"agree": 3, "disagree": 0}, "on_each_pair's_order": {"agree": 3, "disagree": 0}, "mean_difference": -0.00133, "mean_absolute_difference_as_percent_of_the_mean_size": 7.0, "mean_absolute_difference_in_changes_between_members_as_percent_of_their_mean_size": 30.0}, "TASK against HSE06": {"on_each_member's_sign": {"agree": 3, "disagree": 0}, "on_each_pair's_order": {"agree": 3, "disagree": 0}, "mean_difference": -0.00333, "mean_absolute_difference_as_percent_of_the_mean_size": 3.9, "mean_absolute_difference_in_changes_between_members_as_percent_of_their_mean_size": 20.0}}}]}